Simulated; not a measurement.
{"formula": "Pd8Sb3", "space_group": "R-3c", "property": "Bader charges", "method": {"name": "r²SCAN, with Bader's analysis of the density", "program": "our DFT code", "known_error": "In our tests on over 100 crystals, our DFT code's and VASP's mean charges of an element differed by 0.01 e in the median, and by about 0.3 e at most, in perchlorates, where our DFT code's match a calculation with all the electrons."}, "notes": ["Sites are numbered by element in the order of the structure's list, and are given only where an element's atoms differ by 0.05 e or more.", "A Bader charge is not an oxidation state: in a salt it's usually smaller, and in an alloy it also counts how the atoms share the space.", "Our own script averages the atoms' charges, and gives any maximum of the density on a bond between two like atoms of a non-metal or metalloid to those atoms.", "Electrons between the atoms, as in an electride, count as an atom's unless the density has a maximum there.", "The values leave out spin–orbit coupling."], "structure": {"cell": {"a": 7.664, "c": 43.42}, "sites": [["Pd", "12c", 0, 0, 0.0614], ["Pd", "12c", 0, 0, 0.2184], ["Pd", "36f", 0.0025, 0.2595, 0.1145], ["Pd", "36f", 0.0062, 0.3621, 0.8508], ["Sb", "6b", 0, 0, 0], ["Sb", "12c", 0, 0, 0.1574], ["Sb", "18e", 0.3181, 0, 0.25]], "relaxed_in": "r²SCAN", "starting_structure": "a measured one from the Crystallography Open Database"}, "values": {"mean_charges_e": {"Pd": -0.22, "Sb": 0.6}, "charges_of_unlike_sites_e": {"Pd1": -0.25, "Pd2": -0.27, "Pd3": -0.19, "Pd4": -0.24, "Sb1": 0.67, "Sb2": 0.64, "Sb3": 0.55}, "mean_basin_volumes_Å3": {"Pd": 16.6, "Sb": 17.1}}, "ground_state": {"method": "r²SCAN", "program": "our DFT code", "energy_above_hull_meV_per_atom": 0, "magnetic_order": "none"}, "run_times": {"this_property": ["Our DFT code, r²SCAN single point with Bader charges (44 atoms, 196 k-points): 97 s on 16 vCPUs (AMD EPYC)."]}}